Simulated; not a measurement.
{"formula": "Ba3Pt2Sb3", "space_group": "Cmcm", "property": "optical response and colour of a metal", "method": {"name": "r²SCAN+rVV10", "program": "dft", "known_error": "In our tests on 21 metals, its reflectance near 633 nm missed the measured one by 4 percentage points in the median, but by 19 to 28 in copper, TiN and AuAl₂, and in an earlier test by 38 in VN."}, "notes": ["The spectrum is that of independent particles, without local fields or spin–orbit coupling. The free electrons' damping isn't calculated, but taken as 0.1 eV. The transitions between bands are smeared by 0.1 eV, and their lifetimes, which would smooth peaks and dips, are left out.", "A reflectance is a flat surface's at normal incidence, and the colour is that of its mirror reflection in daylight. They and ε are means over polarisations. The film is free-standing and has that mean ε, and the sunlight is AM1.5G. The sphere is far smaller than the wavelength, and a value for a range is a mean over photon energy. The dip is the lowest clear local minimum from 390 to 750 nm, and its place is only rough.", "The lowest plasmon is taken as the first energy at which ε₁ rises through zero with an ε₂ under 2, or under 5 if that zero is sharp. The strongest peak of energy loss can lie far higher. Over 8 eV ε₁ often grazes zero, so the plasmon can be many eV wide, and another zero could have counted. Its energy hasn't been tested against measurement."], "values": {"unscreened_plasma_energy_of_free_electrons_eV": 1.93, "least_unscreened_plasma_energy_over_polarisations_eV": 0.49, "polarisation_of_plasmon_and_onset": "along a", "lowest_plasmon_eV": 11.65, "interband_onset_eV": null, "reflectance_percent": {"450 nm": 36, "550 nm": 42, "633 nm": 43, "650 nm": 43}, "permittivity_at_633_nm": {"ε1": 6.7, "ε2": 15}, "dip_in_reflectance": {"wavelength_nm": 390, "reflectance_percent": 31}, "interband_ε2": {"0.5 eV": 12, "0.75 eV": 9.5, "1 eV": 11, "1.25 eV": 15, "1.5 eV": 14, "2 eV": 15, "3 eV": 7.6, "5 eV": 7.0}, "colour_CIELAB": {"L*": 71, "a*": 0, "b*": 7, "C*": 7}, "sunlight_absorbed_by_an_opaque_piece_percent": 58, "daylight_through_a_10_nm_film_percent": 34, "width_of_hyperbolic_range_eV": 0.19, "absorption_of_a_small_sphere_in_water_um2_per_um3": {"400 to 700 nm": 18, "700 to 1350 nm": 5.2}, "mean_interband_ε2_from_800_to_2500_nm": 12}, "structure": {"cell": {"a": 4.552, "b": 12.467, "c": 17.582}, "sites": [["Ba", "4c", 0, 0.0578, 0.25], ["Ba", "8f", 0, 0.3544, 0.0943], ["Pt", "8f", 0, 0.3572, 0.6259], ["Sb", "4c", 0, 0.7688, 0.25], ["Sb", "8f", 0, 0.0857, 0.0559]], "relaxed_in": "r²SCAN+rVV10", "starting_structure": "a calculated one from the Alexandria database"}, "ground_state": {"method": "r²SCAN+rVV10", "program": "dft", "energy_above_hull_meV_per_atom": 26, "magnetic_order": "none"}, "notes_on_the_results": {"notes": ["The free electrons' plasma energy is 1.93 eV (3.1 along a, 0.5 along b and 1.2 along c). The plasmon is given for light polarised along a, where the crystal conducts best. That polarisation's ε₁ first rises through zero at 0.87 eV, but with an ε₂ of 7.2 that is too damped to count as a plasmon. The lowest zero that is sharp, or has little loss, is the plasmon at 11.65 eV.", "Up to 8 eV, the mean ε₂ of the transitions between bands has local peaks of 16 at 1.4 eV and 9.6 at 3.6 eV. For light polarised along a, the ε₂ of the transitions between bands is already over 1 at 0.3 eV, the lowest energy that is looked at, so no onset is given. A clear window, in which it stays under 1 just above the plasmon, is looked for only where the plasmon lies under 5 eV.", "At 633 nm, depending on the polarisation, it reflects 45% along a, 42% along b and 44% along c, a contrast of 3 points.", "The absorption of a small sphere of it in water has no strong, clear peak between 0.5 and 5 eV, but rises to 56 μm² per μm³ by 5 eV. The sphere's plasmon needs ε₁ near −3.5 and a small ε₂.", "From 0.3 eV, the lowest energy that is looked at, to 0.49 eV the crystal is hyperbolic: ε₁ is negative for one polarisation and positive for another, and in both larger in size than ε₂. The loss matters least at 0.30 eV, where ε is −73 + 50i along a, 16 + 4.8i along b and 20 + 17i along c. Its upper end is set by the negative ε₁, and just beyond it ε is −24 + 24i along a."]}, "run_times": {"this_property": ["r²SCAN+rVV10 single point with independent-particle optics (16 atoms, 180 k-points, 296 bands, k·p interpolation between the k-points): 2.1 min on 16 vCPUs (AMD EPYC)."]}}